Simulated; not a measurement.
{"formula": "C30H26MnN4O4S2", "space_group": "P-1", "property": "band gap", "method": {"name": "HSE06, without phonons or spin–orbit coupling", "program": "dft", "known_error": "In our tests on eight chalcogenides of divalent manganese, HSE06 missed the measured gap by 0.3 eV on average, and was about 1 eV too narrow in the one oxide."}, "notes": ["The least direct gap is taken within one spin.", "Coordinates of k are in the reciprocal axes of the conventional cell.", "The remaining notes are on the crystal's structure and ground state.", "r²SCAN+rVV10 can choose the wrong magnetic order, or give one to a crystal that really has none."], "caution": "The crystal's structure or ground state is in some doubt; see the notes after the results.", "values": {"band_gap_eV": 2.41, "gap_type": "between opposite spins", "valence_top_at": "zone-boundary point k = (0.5, 0.5, 0.5)", "conduction_bottom_at": "zone-boundary point k = (0.5, 0, 0.5)", "least_direct_gap_eV": 2.51, "least_direct_gap_at": "zone-boundary point k = (0.5, 0.5, 0.5)"}, "structure": {"cell": {"a": 8.921, "b": 9.02, "c": 9.305, "alpha": 88.82, "beta": 82.21, "gamma": 65.54}, "sites": [["N", "2i", 0.0197, 0.8127, 0.8552], ["N", "2i", 0.4864, 0.0162, 0.7406], ["H", "2i", 0.0151, 0.2328, 0.7425], ["H", "2i", 0.1684, 0.5867, 0.2055], ["H", "2i", 0.1636, 0.7239, 0.3449], ["H", "2i", 0.1388, 0.9082, 0.6073], ["H", "2i", 0.2066, 0.0657, 0.4111], ["H", "2i", 0.204, 0.3366, 0.0522], ["H", "2i", 0.2805, 0.2805, 0.6329], ["H", "2i", 0.2754, 0.4965, 0.8567], ["H", "2i", 0.2789, 0.1348, 0.2191], ["H", "2i", 0.3493, 0.4347, 0.4356], ["H", "2i", 0.3559, 0.6587, 0.6858], ["H", "2i", 0.363, 0.0457, 0.7756], ["H", "2i", 0.4295, 0.5684, 0.2337], ["Mn", "1a", 0, 0, 0], ["C", "2i", 0.0181, 0.7259, 0.7629], ["C", "2i", 0.1203, 0.714, 0.2427], ["C", "2i", 0.2655, 0.866, 0.5533], ["C", "2i", 0.3036, 0.954, 0.4413], ["C", "2i", 0.3346, 0.7602, 0.0883], ["C", "2i", 0.3325, 0.3122, 0.0132], ["C", "2i", 0.3685, 0.853, 0.9717], ["C", "2i", 0.3722, 0.3999, 0.9048], ["C", "2i", 0.3887, 0.7254, 0.5982], ["C", "2i", 0.4078, 0.2386, 0.5801], ["C", "2i", 0.4106, 0.1017, 0.1889], ["C", "2i", 0.4479, 0.3259, 0.4685], ["C", "2i", 0.4596, 0.637, 0.1464], ["C", "2i", 0.4594, 0.1868, 0.0778], ["C", "2i", 0.4677, 0.9002, 0.3737], ["O", "2i", 0.1684, 0.8071, 0.1344], ["O", "2i", 0.2498, 0.9668, 0.9171], ["S", "2i", 0.0113, 0.6101, 0.6358]], "relaxed_in": "r²SCAN+rVV10", "starting_structure": "a measured one from the Crystallography Open Database"}, "ground_state": {"method": "r²SCAN+rVV10", "program": "dft", "energy_above_hull_meV_per_atom": 223, "band_gap_eV": 1.02, "magnetic_order": "ferromagnetic", "kind_of_order_is_decided_in_this_method": false}, "notes_on_the_results": {"notes": ["The valence top is in the majority spin, and the conduction bottom in the other.", "The remaining notes are on the crystal's structure and ground state.", "Its volume ends 5% smaller than in the measured structure from which it began. The calculation leaves out thermal and zero-point expansion.", "The magnetic order is undecided, since the lowest states are too close to rank with confidence. The spins lie 8.9 Å or more apart and hardly couple, so they would be paramagnetic at all but the lowest temperatures."]}, "run_times": {"this_property": ["HSE06 single point with band energies (67 atoms, 18 k-points, bands at 6 k-points, spin-polarised): 1.9 min on 32 vCPUs (Intel Xeon)."]}}